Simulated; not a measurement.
{"formula": "Y2Rh4Ge3Sb", "space_group": "P-4m2", "property": "Mössbauer parameters", "of": {"nucleus": "121Sb"}, "method": {"name": "r²SCAN", "program": "dft", "known_error": "In our tests its isomer shifts missed 16 measured ones by 0.5 mm/s on average, and its quadrupole couplings missed 83 measured ones of various elements, three of them Sb's, by 10% in the median."}, "notes": ["The parameters are for atoms at rest. Velocities are for the γ ray of 37.13 keV. The coupling is eQVzz, for the ground level's tabulated quadrupole moment Q of −543 mb (Stone, IAEA, INDC(NDS)-0833, 2021).", "The isomer shift is against InSb, from the density at the nucleus by a straight line that is fitted to the measured shifts of 16 sites. In our tests that line put InSb itself at +0.47 mm/s, and not at zero. How well it ranks similar crystals hasn't been tested.", "Spin–orbit coupling is left out, which can move the gradients at and beside Sb. In our tests it moved some heavy elements' by next to nothing, and Bi's in Bi₂Se₃ by over half."], "values": {"sites": {"Sb": {"isomer_shift_mm_per_s": 2.2, "quadrupole_coupling_mm_per_s": 6.13, "Vzz_1e21_V_per_m2": -14.0, "asymmetry": 0, "Vzz_axis": "along c"}}}, "structure": {"cell": {"a": 4.211, "c": 10.312}, "sites": [["Y", "2g", 0, 0.5, 0.242], ["Rh", "1a", 0, 0, 0], ["Rh", "1b", 0.5, 0.5, 0], ["Rh", "2g", 0, 0.5, 0.6396], ["Ge", "1c", 0.5, 0.5, 0.5], ["Ge", "2g", 0, 0.5, 0.8731], ["Sb", "1d", 0, 0, 0.5]], "relaxed_in": "r²SCAN", "starting_structure": "a calculated one from the Alexandria database"}, "ground_state": {"method": "r²SCAN", "program": "dft", "energy_above_hull_meV_per_atom": 85, "magnetic_order": "none"}, "notes_on_the_results": {"notes": ["By Löwdin's projections, Sb's valence shell holds 1.44 s and 3.32 p electrons, of which the p orbital along the axis of Vzz holds 1.24 electrons, and the two across it 1.04 each on average. These counts move charge from anions to cations, so they compare only between sites with like neighbours, and to about 0.03 electron. In our tests an imbalance of under 0.2 electron followed the gradient poorly. In a few test crystals an s electron was worth about −19 mm/s of shift, and a p electron +1."]}, "run_times": {"this_property": ["r²SCAN single point with electric field gradients (10 atoms, 2,250 k-points): 52 s on 16 vCPUs (Intel Xeon).", "r²SCAN single point with electric field gradients (10 atoms, 968 k-points): 74 s on 4 vCPUs (Intel Xeon).", "r²SCAN single point (10 atoms, 486 k-points): 88 s on 4 vCPUs (Intel Xeon).", "Together these used 25 vCPU-minutes."]}}